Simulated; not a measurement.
{"formula": "CoNi5", "space_group": "Cmmm", "property": "Bader charges", "method": {"name": "r²SCAN, with Bader's analysis of the density", "program": "our DFT code", "known_error": "In our tests on over 100 crystals, our DFT code's and VASP's mean charges of an element differed by 0.01 e in the median, and by about 0.3 e at most, in perchlorates, where our DFT code's match a calculation with all the electrons."}, "notes": ["A Bader charge is not an oxidation state: in a salt it's usually smaller, and in an alloy it also counts how the atoms share the space.", "Our own script averages the atoms' charges, and gives any maximum of the density on a bond between two like atoms of a non-metal or metalloid to those atoms.", "Electrons between the atoms, as in an electride, count as an atom's unless the density has a maximum there.", "The remaining notes are on the crystal's structure and ground state.", "r²SCAN puts the magnetic metals Cr, Fe and Co too low in energy beside many of their compounds, so one that has been made can seem unstable, most of all where that element is among its competing phases.", "r²SCAN can give a metal moments that are too large, or that the real one lacks, and can choose the wrong order."], "values": {"mean_charges_e": {"Co": 0.22, "Ni": -0.04}, "mean_basin_volumes_Å3": {"Co": 10.2, "Ni": 10.6}}, "structure": {"cell": {"a": 3.487, "b": 10.456, "c": 3.474}, "sites": [["Co", "2a", 0, 0, 0], ["Ni", "2c", 0.5, 0, 0.5], ["Ni", "4i", 0, 0.3353, 0], ["Ni", "4j", 0, 0.1668, 0.5]], "relaxed_in": "r²SCAN", "starting_structure": "a calculated one from the Alexandria database"}, "ground_state": {"method": "r²SCAN", "program": "our DFT code", "energy_above_hull_meV_per_atom": 11, "magnetic_order": "ferromagnetic"}, "run_times": {"this_property": ["Our DFT code, r²SCAN single point with Bader charges (6 atoms, 1,344 k-points, spin-polarised): 2.4 min on 4 vCPUs (AMD EPYC)."]}}